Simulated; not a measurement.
{"formula": "ZrMnC", "space_group": "P-62m", "property": "relaxed structure and formation energy", "method": {"name": "r²SCAN", "program": "dft", "known_error": "On magnetic metals in our tests, it missed measured formation enthalpies by 0.08 eV per atom and volumes by 2% on average. Its competing phases and elements may have used any of our builds. Put on one zero, their energies agreed within 0.13 meV per atom in nine of ten, but about one magnetic run in fifty ended in another state."}, "notes": ["A learned potential took the relaxation's first steps, and DFT finished it. No distortion of lower symmetry was looked for, except any that an order of spins or orbitals brings, so the crystal may be unstable against one.", "The hull is built from a list of measured and predicted phases of these elements, in the same method. Most of those were relaxed by a learned potential and then loosely by DFT, which in a few left the potential's cell as it was.", "In our tests the cohesive energies of 22 transition metals missed by 0.4 eV per atom on average, and a compound carries its elements' errors in proportion.", "The states at the Fermi level are averaged over about 0.1 eV.", "A label such as C1 counts that element's sites, in the structure's order.", "Our list of phases has no other structure of this formula, so none was compared.", "r²SCAN can give a metal moments that are too large, or that the real one lacks, and can choose the wrong order."], "structure": {"cell": {"a": 6.2, "c": 3.317}, "sites": [["Zr", "3f", 0.4095, 0, 0], ["Mn", "3g", 0.7597, 0, 0.5], ["C", "1a", 0, 0, 0], ["C", "2d", "1/3", "2/3", 0.5]], "relaxed_in": "r²SCAN", "before_relaxation": {"source": "a guess, made by putting other elements into a known structure and scaling its cell", "space_group": "P-62m", "cell": {"a": 5.928, "c": 3.313}, "sites": [["Zr", "3f", 0.4126, 0, 0], ["Mn", "3g", 0.7521, 0, 0.5], ["C", "1a", 0, 0, 0], ["C", "2d", "1/3", "2/3", 0.5]]}}, "values": {"formation_energy_eV_per_atom": -0.241, "energy_above_hull_meV_per_atom": 427, "cohesive_energy_eV_per_atom": 5.75, "band_gap_eV": 0.0, "states_at_fermi_level_per_eV_per_atom": 0.49, "unenhanced_sommerfeld_coefficient_mJ_per_K2_per_mol_of_atoms": 1.15, "density_g_per_cm3": 7.14, "volume_Å3_per_atom": 12.27, "magnetic_order": "ferromagnetic", "kind_of_order_is_decided_in_this_method": true, "net_moment_μB_per_formula_unit": 2.57, "dimensions_of_bonding": 3, "is_polar": false, "nearest_neighbours_Å": {"Mn–C": 2.23, "Zr–C": 2.5}, "neighbours": {"Zr": "5 C (4 at 2.50 and 1 at 2.54 Å), 6 Mn (2 at 2.73 and 4 at 2.76 Å) and 6 Zr (4 at 3.25 and 2 at 3.32 Å)", "Mn": "4 C (2 at 2.23 and 2 at 2.41 Å), 2 Mn at 2.58 Å and 6 Zr (2 at 2.73 and 4 at 2.76 Å) [MnC₄ tetrahedron, angles 96 to 117°]", "C1": "6 Mn at 2.23 Å and 3 Zr at 2.54 Å [CMn₆Zr₃ tricapped trigonal prism]", "C2": "3 Mn at 2.41 Å and 6 Zr at 2.50 Å"}, "lowest_mixture_of_other_formulas": [{"formula": "ZrC", "space_group": "Fm-3m", "share_of_atoms": 0.667, "formation_energy_eV_per_atom": -1.003, "structure_is_from": "the Materials Project"}, {"formula": "Mn", "share_of_atoms": 0.333}], "energy_above_that_mixture_meV_per_atom": 427}, "notes_on_the_results": {"notes": ["Through its 5 C, Zr shares edges with 6 Zr and 6 Mn, and corners with 10 Zr (Zr–C–Zr 120 to 136°) and 6 Mn. Through its 4 C, Mn shares edges with 6 Zr and 2 Mn, and corners with 6 Zr and 10 Mn (Mn–C–Mn 96 to 141°).", "The formation energy is relative to ω-Zr (lower in r²SCAN than its usual form), antiferromagnetic δ-Mn (lower in r²SCAN than its usual form) and graphite."]}, "run_times": {"relaxation_and_ground_state": ["The learned potential PET-OMat, first guess at the structure, which DFT may not use (9 atoms): 10 s on 4 vCPUs (AMD EPYC).", "r²SCAN single point, 5 runs (9 atoms): from 11 s (588 k-points, light settings) to 29 s (960 k-points, spin-polarised) on 4 vCPUs (AMD EPYC), summing to 91 s.", "r²SCAN single point, 11 runs (spin-polarised): from 7 s (9 atoms, 588 k-points, light settings) to 33 s (18 atoms, 396 k-points) on 16 vCPUs (AMD EPYC), summing to 4.0 min.", "r²SCAN relaxation, 5 runs (spin-polarised): from 17 s (9 atoms, 432 k-points, 6 steps) to 77 s (18 atoms, 180 k-points, 11 steps) on 16 vCPUs (AMD EPYC), summing to 3.1 min.", "r²SCAN relaxation, 2 runs (9 atoms): 13 s (432 k-points, 2 steps) and 20 s (396 k-points, 6 steps) on 4 vCPUs (AMD EPYC).", "r²SCAN single point with band energies (9 atoms, 960 k-points, bands at 196 k-points, spin-polarised): 16 s on 16 vCPUs (AMD EPYC).", "Together these used 2.1 vCPU-hours."]}}